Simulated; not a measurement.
{"formula": "BiZn2ScO6", "space_group": "R3", "property": "dielectric response", "method": {"name": "r²SCAN perturbation theory, at 0 K", "program": "dft", "known_error": "In our tests of r²SCAN on salts of Pb or Bi, without spin–orbit coupling, the static permittivity was typically 17% from the measured one and up to 68% (12 crystals), and no electronic permittivity under 10 was compared with a measurement."}, "notes": ["r²SCAN can greatly overstate the polar distortion of a salt of Pb or Bi, and the frequencies and the static permittivity may then be well off.", "The indices and the reflectance, at normal incidence, hold well below the gap and above the vibrations, and the polarisability is by Clausius and Mossotti's relation. A single permittivity is a mean over directions, and the single index and the reflectance follow from the mean electronic permittivity. The principal indices are listed lowest first, and the birefringence is their spread.", "Tensors have x along a and y in the plane of a and b, and a Born tensor is that of the atom at its site's listed position, with a row for each direction of the field. An element's sites are numbered in the structure's order.", "The listed frequencies are harmonic, at Γ and transverse, with each degenerate set given once. Stability away from Γ wasn't calculated.", "The static permittivity is for a cell that keeps its shape, so it leaves out any part from a piezoelectric strain.", "The remaining notes are on the crystal's structure and ground state.", "The gap of an oxide of Zn, Cd, In or tetravalent Sn in r²SCAN is often half the real one."], "caution": "Some of these results are doubtful; see the notes after them.", "values": {"static_permittivity": 20.3, "electronic_permittivity": 5.04, "ionic_permittivity": 15.2, "refractive_index": 2.25, "principal_refractive_indices": [2.217, 2.259, 2.259], "birefringence": 0.042, "reflectance_below_the_gap": 0.147, "electronic_polarisability_Å3_per_formula_unit": 16.0, "static_permittivity_tensor": [[17.2, 0, 0], [0, 17.2, 0], [0, 0, 26.4]], "electronic_permittivity_tensor": [[5.1, 0, 0], [0, 5.1, 0], [0, 0, 4.92]], "born_charges_e": [{"site": "Bi", "mean": 4.84, "tensor": [[4.83, -0.24, 0], [0.24, 4.83, 0], [0, 0, 4.85]]}, {"site": "Zn1", "mean": 2.39, "tensor": [[2.36, -0.21, 0], [0.21, 2.36, 0], [0, 0, 2.46]]}, {"site": "Zn2", "mean": 2.27, "tensor": [[2.44, 0.01, 0], [-0.01, 2.44, 0], [0, 0, 1.93]]}, {"site": "Sc", "mean": 4.34, "tensor": [[4.3, 0.74, 0], [-0.74, 4.3, 0], [0, 0, 4.4]]}, {"site": "O1", "mean": -2.29, "tensor": [[-2.08, -0.02, -0.2], [0.16, -2.54, -0.66], [-0.23, -0.63, -2.26]]}, {"site": "O2", "mean": -2.32, "tensor": [[-2.51, 0.26, -0.69], [0.28, -2.16, 0.08], [-0.84, 0, -2.29]]}], "infrared_active_frequencies_cm-1": [101, 131, 132, 183, 213, 223, 258, 291, 296, 372, 377, 445, 447, 489, 503, 535, 580, 642], "permittivity_that_each_adds": [0.01, 2.93, 1.78, 0.18, 1.53, 3.42, 0.21, 0.12, 0.37, 0.02, 3.11, 0.51, 0.06, 0.4, 0.15, 0.21, 0.21, 0.0], "other_optical_frequencies_cm-1": [], "highest_polar_longitudinal_frequency_cm-1": 653}, "structure": {"cell": {"a": 5.319, "c": 14.277}, "sites": [["Bi", "3a", 0, 0, 0], ["Zn", "3a", 0, 0, 0.2152], ["Zn", "3a", 0, 0, 0.7145], ["Sc", "3a", 0, 0, 0.497], ["O", "9b", 0.0047, 0.3064, 0.5977], ["O", "9b", 0.0034, 0.6976, 0.0974]], "relaxed_in": "r²SCAN", "starting_structure": "a calculated one from the Alexandria database"}, "ground_state": {"method": "r²SCAN", "program": "dft", "energy_above_hull_meV_per_atom": 32, "magnetic_order": "none"}, "notes_on_the_results": {"notes": ["The k-mesh may be coarse for the vibrations. It wasn't refined further, since a small error in their forces would change the static permittivity by under 4%.", "Of the 15.2 that the ions add to the mean permittivity, 3.42 comes from the vibration at 223 cm⁻¹ (kinetic energy 67% O, 18% Bi and 10% Sc), 3.11 from that at 377 cm⁻¹ (84% O) and 2.93 from that at 131 cm⁻¹ (72% Zn and 17% O). The polar vibrations' mean frequency, weighted by what each adds and taken over inverse squares, is 190 cm⁻¹.", "The lowest optical vibration's kinetic energy is 83% Zn and 12% Bi, and the highest one's 100% O."]}, "run_times": {"this_property": ["r²SCAN DFPT Γ-point phonons, permittivity and Born charges with their ground state (10 atoms, 5×5×5 k-mesh, further k-points of its own for the field's response): 38 s on 16 vCPUs (Intel Xeon)."]}}